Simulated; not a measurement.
{"formula": "La3ScIn2", "space_group": "Ibam", "property": "a calculation that gave no result", "of": {"calculation": "magnetocrystalline anisotropy", "settings": {"functional": "r2SCAN", "self-consistent": false}}, "method": {"name": "magnetocrystalline anisotropy, for the crystal as relaxed in r²SCAN", "program": "dft"}, "notes": ["The remaining notes are on the crystal's structure and ground state.", "r²SCAN can give a metal moments that are too large, or that the real one lacks, and can choose the wrong order."], "structure": {"cell": {"a": 6.798, "b": 17.06, "c": 6.726}, "sites": [["La", "4a", 0, 0, 0.25], ["La", "8j", 0.2517, 0.1782, 0], ["Sc", "4b", 0.5, 0, 0.25], ["In", "8j", 0.2295, 0.3733, 0]], "relaxed_in": "r²SCAN", "starting_structure": "a calculated one from the Alexandria database"}, "ground_state": {"method": "r²SCAN", "program": "dft", "energy_above_hull_meV_per_atom": 53, "magnetic_order": "ferromagnetic"}, "notes_on_the_results": {"notes": ["The anisotropy is not settled, since the spins' response to spin–orbit coupling could not be solved."]}, "run_times": {"this_calculation": ["r²SCAN single point with force-theorem magnetic anisotropy, stopped by an error (12 atoms, 128 k-points, spin-polarised): 42 s on 16 vCPUs (AMD EPYC)."]}}